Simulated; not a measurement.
{"formula": "WMo3Se4S4", "space_group": "P3m1", "property": "infrared spectrum", "method": {"name": "r²SCAN+rVV10, from the harmonic vibrations at Γ and the Born charges, with the response to a field in r²SCAN", "program": "dft", "known_error": "In our tests of r²SCAN on 200 measured infrared and Raman lines of 41 crystals, half of the frequencies were within 1.6% and nine in ten within 7%, soft ones worst, but no intensity was compared with a measurement."}, "notes": ["By symmetry, the optical modes are 11A1 + 11E, seen in both Raman and infrared spectra.", "Only a few kinds of bond are examined in naming a mode's motion, so it may also stretch others.", "The lines are at their harmonic, transverse frequencies. Stability away from Γ wasn't calculated. Intensities are areas, averaged over directions and for a mole of the formula as it's written. A relative one has the largest as 100. Brackets give the direction of the field that is absorbed. Only the main shares of the kinetic energy are given.", "The values leave out spin–orbit coupling."], "caution": "Some of these results are doubtful; see the notes after them.", "structure": {"cell": {"a": 3.235, "c": 25.587}, "sites": [["W", "1a", 0, 0, 0], ["Mo", "1a", 0, 0, 0.4911], ["Mo", "1b", "1/3", "2/3", 0.2416], ["Mo", "1b", "1/3", "2/3", 0.7497], ["Se", "1a", 0, 0, 0.6839], ["Se", "1a", 0, 0, 0.8154], ["Se", "1b", "1/3", "2/3", 0.4254], ["Se", "1b", "1/3", "2/3", 0.5569], ["S", "1a", 0, 0, 0.1815], ["S", "1a", 0, 0, 0.3017], ["S", "1b", "1/3", "2/3", 0.0602], ["S", "1b", "1/3", "2/3", 0.9397]], "relaxed_in": "r²SCAN+rVV10", "starting_structure": "a calculated one from the Alexandria database"}, "values": {"infrared_active_lines": 22, "strongest_line_cm-1": 293, "its_intensity_km_per_mol": 148, "total_intensity_km_per_mol": 253, "highest_polar_longitudinal_frequency_cm-1": 462, "lines": [{"frequency_cm-1": 17, "symmetry": "E (⊥ c)", "relative_intensity": 0, "raman_active": true, "kinetic_energy": "W 39%, Se 30%, Mo 18%"}, {"frequency_cm-1": 19, "symmetry": "E (⊥ c)", "relative_intensity": 0, "raman_active": true, "kinetic_energy": "Mo 45%, Se 39%"}, {"frequency_cm-1": 27, "symmetry": "E (⊥ c)", "relative_intensity": 0, "raman_active": true, "kinetic_energy": "Mo 41%, S 23%, Se 21%"}, {"frequency_cm-1": 31, "symmetry": "A1 (∥ c)", "relative_intensity": 0, "raman_active": true, "kinetic_energy": "W 36%, Se 32%, Mo 19%"}, {"frequency_cm-1": 33, "symmetry": "A1 (∥ c)", "relative_intensity": 0, "raman_active": true, "kinetic_energy": "Mo 44%, Se 40%"}, {"frequency_cm-1": 47, "symmetry": "A1 (∥ c)", "relative_intensity": 0, "raman_active": true, "kinetic_energy": "Mo 42%, S 25%, Se 18%"}, {"frequency_cm-1": 171, "symmetry": "E (⊥ c)", "relative_intensity": 0, "raman_active": true, "kinetic_energy": "Se 100%"}, {"frequency_cm-1": 172, "symmetry": "E (⊥ c)", "relative_intensity": 0, "raman_active": true, "kinetic_energy": "Se 100%"}, {"frequency_cm-1": 246, "symmetry": "A1 (∥ c)", "relative_intensity": 0, "raman_active": true, "kinetic_energy": "Se 100%"}, {"frequency_cm-1": 248, "symmetry": "A1 (∥ c)", "relative_intensity": 0, "raman_active": true, "kinetic_energy": "Se 100%"}, {"frequency_cm-1": 279, "symmetry": "E (⊥ c)", "relative_intensity": 0, "raman_active": true, "kinetic_energy": "S 100%", "motion": "stretches Mo–S"}, {"frequency_cm-1": 290, "symmetry": "E (⊥ c)", "relative_intensity": 0, "raman_active": true, "kinetic_energy": "S 100%", "motion": "stretches W–S"}, {"frequency_cm-1": 292, "symmetry": "E (⊥ c)", "relative_intensity": 28, "raman_active": true, "kinetic_energy": "Mo 62%, Se 38%"}, {"frequency_cm-1": 293, "symmetry": "E (⊥ c)", "relative_intensity": 100, "raman_active": true, "kinetic_energy": "Mo 62%, Se 38%"}, {"frequency_cm-1": 346, "symmetry": "E (⊥ c)", "relative_intensity": 4, "raman_active": true, "kinetic_energy": "S 74%, W 26%", "motion": "stretches W–S"}, {"frequency_cm-1": 360, "symmetry": "A1 (∥ c)", "relative_intensity": 9, "raman_active": true, "kinetic_energy": "Mo 62%, Se 38%"}, {"frequency_cm-1": 361, "symmetry": "A1 (∥ c)", "relative_intensity": 0, "raman_active": true, "kinetic_energy": "Mo 62%, Se 38%"}, {"frequency_cm-1": 373, "symmetry": "E (⊥ c)", "relative_intensity": 22, "raman_active": true, "kinetic_energy": "S 60%, Mo 40%", "motion": "stretches Mo–S"}, {"frequency_cm-1": 409, "symmetry": "A1 (∥ c)", "relative_intensity": 0, "raman_active": true, "kinetic_energy": "S 100%", "motion": "stretches Mo–S"}, {"frequency_cm-1": 420, "symmetry": "A1 (∥ c)", "relative_intensity": 0, "raman_active": true, "kinetic_energy": "S 100%", "motion": "stretches W–S"}, {"frequency_cm-1": 429, "symmetry": "A1 (∥ c)", "relative_intensity": 3, "raman_active": true, "kinetic_energy": "S 75%, W 25%", "motion": "stretches W–S"}, {"frequency_cm-1": 462, "symmetry": "A1 (∥ c)", "relative_intensity": 6, "raman_active": true, "kinetic_energy": "S 61%, Mo 39%", "motion": "stretches Mo–S"}]}, "ground_state": {"method": "r²SCAN+rVV10", "program": "dft", "energy_above_hull_meV_per_atom": 14, "magnetic_order": "none"}, "notes_on_the_results": {"notes": ["The Born charges, as means over directions and each element's atoms, are −0.39 for W, −1.14 for Mo, 0.67 for Se and 0.28 for S. A line's dipole needn't follow from the mean Born charges, since their principal values run from −1.70 to −0.59 for Mo and from 0.28 to 0.85 for Se.", "The lowest vibration at Γ, at 17 cm⁻¹, is too near zero to tell whether the crystal would distort.", "The remaining notes are on the crystal's structure and ground state.", "At its size, the gap in r²SCAN+rVV10 is typically 20 to 40% too narrow, by our tests, and can be under half the real one."]}, "run_times": {"this_property": ["r²SCAN+rVV10 finite-difference Γ-point phonons with their ground state (12 atoms, 144 k-points): 97 s on 16 vCPUs (AMD EPYC).", "r²SCAN DFPT permittivity and Born charges with their ground state (12 atoms, 144 k-points, further k-points of its own for the field's response): 30 s on 16 vCPUs (AMD EPYC).", "Together these used 34 vCPU-minutes."]}}